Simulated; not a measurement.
{"formula": "V5Ga2C3", "space_group": "R-3m", "property": "plasma frequency and Fermi velocity", "method": {"name": "r²SCAN", "program": "The DFT code and BoltzTraP2 26.3.1", "known_error": "In our tests on 28 metals, its plasma frequencies missed the measured ones by 13% in the median and were mostly too high, most of all in the magnets Fe and FeSn, at 1.7 and 2.6 times the measured."}, "notes": ["BoltzTraP2 interpolated the bands from 196 irreducible k-points. The sums over the Fermi surface are at 300 K, without spin–orbit coupling. The plasma frequency is Drude's, unscreened. All electrons are taken to have one mean free path λ, which isn't calculated. Correlations that make electrons heavier are left out."], "structure": {"cell": {"a": 2.919, "c": 45.544}, "sites": [["V", "3a", 0, 0, 0], ["V", "6c", 0, 0, 0.1908], ["V", "6c", 0, 0, 0.2831], ["Ga", "6c", 0, 0, 0.0965], ["C", "3b", 0, 0, 0.5], ["C", "6c", 0, 0, 0.3604]], "relaxed_in": "r²SCAN", "starting_structure": "a calculated one, made by putting other elements into a structure from the Materials Project or the Crystallography Open Database and relaxing it with the learned potential PET-OMat"}, "values": {"plasma_frequency_eV": 3.5, "rms_fermi_velocity_1e5_m_per_s": 3.24, "resistivity_times_mean_free_path_1e-16_ohm_m2": 14.7, "lowest_plasma_frequency_eV": 1.4, "highest_plasma_frequency_eV": 4.17, "resistivity_times_mean_free_path_along_best_axis_1e-16_ohm_m2": 10.6, "resistivity_times_mean_free_path_along_worst_axis_1e-16_ohm_m2": 66.6}, "ground_state": {"method": "r²SCAN", "program": "dft", "energy_above_hull_meV_per_atom": 0, "magnetic_order": "none"}, "notes_on_the_results": {"notes": ["The plasma frequency is 4.17 eV in the ab plane and 1.40 along c, with a root mean square of 3.50. On their own k-mesh, these sums have 0.50 states per eV and atom at the Fermi level.", "The resistivity times λ is 10.6 × 10⁻¹⁶ Ω m² in the ab plane and 66.6 along c, with a harmonic mean of 14.7."]}, "run_times": {"this_property": ["r²SCAN single point with band energies (10 atoms, 392 k-points, bands at 70 k-points): 13 s on 4 vCPUs (AMD EPYC).", "r²SCAN single point with band energies, 2 runs (10 atoms, 392 k-points): 11 s (bands at 196 k-points) and 12 s (bands at 320 k-points) on 16 vCPUs (AMD EPYC).", "BoltzTraP2, band interpolation and Boltzmann transport, 2 runs (10 atoms): 4 s (8 bands, 196 irreducible k-points) and 5 s (7 bands, 70 irreducible k-points) on 4 vCPUs (AMD EPYC).", "Together these used 7.6 vCPU-minutes."]}}